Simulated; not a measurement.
{"fragment": "MoNCl", "formula": "MoNCl", "face": "β-Mo₂N(001)", "about": "Part of a network of reactions for the thermal atomic layer deposition of Mo2N on itself. The slab was cut from the crystal at rev-vdW-DF2's lattice (a = 4.244, c = 7.987 Å), and is 10.3 Å thick, with its lowest 67% of atoms held and Mo and N outermost. In rev-vdW-DF2 it had the lowest surface energy of 12 endings with the film's own formula, of 8 low-index faces that aren't polar, each in its smallest cell. In rev-vdW-DF2's tests of this slab with Cl, CO and an adatom, a finer k-mesh than the energies' moved an energy of adsorption by up to 0.03 eV (1.3%), a wider cell (where the site was the same) by 0.01 eV (0.4%), and more held layers by 0.01 eV (0.6%), where the percentages are of those energies' mean size. In rev-vdW-DF2 3.5% of the bulk crystal's phonon modes are imaginary, down to 125i cm⁻¹, so it may distort, though this slab didn't. By that functional's static energies this ending would take up more N wherever the film is stable, so a lone fragment here binds to a face that would probably be partly covered. Vibrations are taken on a rigid slab, so by the reduced mass the stretch of a bond to one of its N, other than H's, can be a quarter or more too low. The film is taken to be this form of the crystal, though it may grow in another, or be amorphous.", "method": "Plane-wave PAW DFT. rev-vdW-DF2 made the structures and vibrations, from starts that learned potentials proposed, and r²SCAN+rVV10, optB88-vdW and RPBE are single points on those structures. optB88-vdW is close kin to rev-vdW-DF2, so their agreement shows little, and RPBE has no dispersion, so it binds large fragments too weakly. A star marks what is adsorbed. Each fragment is alone in its cell on a clean face, where a film that grows is crowded and rough. Energies are electronic, with no zero-point energy unless they say so. The slab is Mo72N36, with its lowest 72 atoms held, in a cell of 1.08 nm² by 27.5 Å, with a dipole correction. Its k-mesh is 2×2 shifted for structures and 3×3 shifted for energies, which are extrapolated from a Gaussian smearing of 0.2 eV. Each energy had a search for lower electronic states. rev-vdW-DF2's also tested for a magnet, and the other methods have spin only where it found one. Free molecules and solids were relaxed in rev-vdW-DF2 too, in cells and meshes of their own, and each method has one cutoff for them and the slab. Atoms count as bonded within 1.22 times the sum of their covalent radii plus 0.1 Å, and hollows of different stacking aren't told apart. Wavenumbers are with the slab held still, so by the reduced mass the stretch of a bond to one of its atoms is too low, by up to about half where that atom is much the lighter.", "search": "The learned potential PET-MAD relaxed 112 starts, which were made by docking it at random sites. It then tried 64 changes to the lowest. Another learned potential relaxed 144 more starts. DFT relaxed 5 of the proposed structures.", "known_errors": ["Against 9 binding energies of H, O and small molecules on Ru, Rh and Ir, derived from measurements, the mean absolute error was 0.33 eV (29% of the mean size) in rev-vdW-DF2, 0.49 (43%) in r²SCAN+rVV10, 0.33 (29%) in optB88-vdW and 0.29 (25%) in RPBE. In rev-vdW-DF2, all of them were too strong. RPBE's error is mostly that of NH₃ and two alkanes, which it binds too weakly or not at all. In rev-vdW-DF2, 7 differences between them of over 0.2 eV (0.61 on average) were 25% off, and 100% had the right sign. So rev-vdW-DF2 missed our pass mark (0.2 eV and 25%, with differences under 50% off and 85% right in sign). Trends between faces are barely tested. No measured case had a halogen, a precursor or a large ligand, or was on Mo or a compound.", "In all 26 whole reactions that were checked against tabulated enthalpies (of metal halides, carbonyls and RuO₄), all four methods put the way from the gaseous precursor to the film too far uphill, by a mean 1.6 to 1.9 eV a molecule (47% to 57% of the mean size). Their spread doesn't show this error, and how it's shared among the steps is unknown.", "A random 75 early fragments were searched again, about three times as hard and from another seed. In rev-vdW-DF2 that found a state over 0.1 eV lower (3% of a mean formation energy) in 6 of them, by at most 0.8 eV. The larger ones among them had had about 50 to 65 starts on PET-MAD, where later ones have 112."], "formation_energy_eV": {"reaction": "Mo(solid) + HCl(g) + NH3(g) → MoNCl* + 2 H2(g)", "rev-vdW-DF2": -1.24, "r²SCAN+rVV10": -1.3, "optB88-vdW": -1.43, "RPBE": -0.51, "range": "0.92 eV, 82% of their mean size (0.19 eV without RPBE)", "signs": "agree"}, "in_rev-vdW-DF2": {"bonded": "Mo to 4 Mo; Cl to 1 Mo; N to 1 Mo", "bonds_to_the_slab_Å": {"Mo1–Mo(s)": [2.66, 2.66, 2.72, 2.87], "Cl2–Mo(s)": [2.56], "N3–Mo(s)": [1.98]}, "own_bonds_Å": {"Mo1–Cl2": 2.44, "Mo1–N3": 1.78}, "bader_charge_e": -0.82, "bader_charges_e": {"Mo1": 0.8, "Cl2": -0.6, "N3": -1.01}, "work_function_eV": {"clean": 4.15, "with_it": 4.52}, "d_band_centre_of_the_bonded_atoms_when_clean_eV": -0.3, "largest_move_of_a_slab_atom_Å": 0.14, "wavenumbers_cm-1": "97 115 117 163 183 277 303 456 799", "poses_and_their_eV_above_it_on_the_structures_mesh": [["Mo to 4 Mo; Cl to 1 Mo; N to 1 Mo", 0.0], ["Mo to 4 Mo; N to 2 Mo", 0.21], ["Mo to 4 Mo; Cl to 1 Mo; N to 1 Mo", 0.24], ["Mo to 4 Mo; Cl to 1 Mo; N to 2 Mo", 0.41], ["Mo to 4 Mo; Cl to 1 Mo; N to 2 Mo", 0.61]], "structure_Å": "Mo1 0.00 0.00 1.55; Cl2 -1.65 -1.64 2.29; N3 1.25 1.25 1.74; Mo(s) 1.47 1.46 -0.22; Mo(s) -1.58 -1.57 -0.27; Mo(s) 1.36 -1.46 -0.22; Mo(s) -1.45 1.37 -0.21"}, "run_times": ["a search for a fragment's poses with the learned potential PET-MAD (111 atoms): 442 s on 16 vCPUs (Intel Xeon).", "relaxations with a learned potential, and not DFT (111 atoms): 8 s on one shared H100.", "rev-vdW-DF2 relaxation of a slab, 6 runs (108 to 111 atoms): 56 to 598 s each on 16 vCPUs (AMD EPYC, Intel Xeon).", "rev-vdW-DF2 single point on a slab, with a search for lower electronic states, 3 runs (108 to 111 atoms): 31 to 1,487 s each on 16 vCPUs (AMD EPYC, Intel Xeon).", "r²SCAN+rVV10 single point on a slab, with a search for lower electronic states, 2 runs (108 to 111 atoms): 227 to 856 s each on 16 vCPUs (AMD EPYC, Intel Xeon).", "optB88-vdW single point on a slab, with a search for lower electronic states, 2 runs (108 to 111 atoms): 78 to 95 s each on 16 vCPUs (AMD EPYC, Intel Xeon).", "RPBE single point on a slab, with a search for lower electronic states, 2 runs (108 to 111 atoms): 117 to 122 s each on 16 vCPUs (Intel Xeon).", "rev-vdW-DF2 force constants of an adsorbate by finite differences in the DFT code (111 atoms): 1,059 s on 16 vCPUs (Intel Xeon)."]}